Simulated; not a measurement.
{"formula": "BaNi4Sb12", "space_group": "Im-3", "property": "Bader charges", "method": {"name": "r²SCAN, with Bader's analysis of the density", "program": "our DFT code", "known_error": "In our tests on over 100 crystals, our DFT code's and VASP's mean charges of an element differed by 0.01 e in the median, and by about 0.3 e at most, in perchlorates, where our DFT code's match a calculation with all the electrons."}, "notes": ["A Bader charge is not an oxidation state: in a salt it's usually smaller, and in an alloy it also counts how the atoms share the space.", "Our own script averages the atoms' charges, and gives any maximum of the density on a bond between two like atoms of a non-metal or metalloid to those atoms.", "Electrons between the atoms, as in an electride, count as an atom's unless the density has a maximum there.", "The values leave out spin–orbit coupling."], "structure": {"cell": {"a": 9.315}, "sites": [["Ba", "2a", 0, 0, 0], ["Ni", "8c", 0.25, 0.25, 0.25], ["Sb", "24g", 0, 0.1626, 0.3423]], "relaxed_in": "r²SCAN", "starting_structure": "a calculated one from the Alexandria database"}, "values": {"mean_charges_e": {"Ba": 1.25, "Ni": -0.23, "Sb": -0.03}, "mean_basin_volumes_Å3": {"Ba": 25.2, "Ni": 14.4, "Sb": 26.8}}, "ground_state": {"method": "r²SCAN", "program": "our DFT code", "energy_above_hull_meV_per_atom": 52, "magnetic_order": "none"}, "run_times": {"this_property": ["Our DFT code, r²SCAN single point with Bader charges (17 atoms, 6×6×6 k-mesh): 53 s on 4 vCPUs (Intel Xeon)."]}}